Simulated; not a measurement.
{"formula": "Cr2VSe4", "space_group": "C2/m", "property": "electric field gradients and quadrupole couplings", "method": {"name": "r²SCAN", "program": "dft", "known_error": "In our tests on 74 crystals, none a known magnet or with a U, 83 quadrupole couplings lay typically 10% from the measured ones, but small ones can be far off, and in four salts with nearly degenerate d orbitals Fe's Mössbauer splittings were mostly 1.6 to 3 times too large."}, "notes": ["The gradients are for atoms at rest. Vzz is the tensor's principal value of largest size. A coupling is the size of eQVzz/h, for the isotope's tabulated quadrupole moment Q (Stone, IAEA, INDC(NDS)-0833, 2021). A site's number counts its element's sites in the structure's order.", "The gradients are those of the magnetic state, whose order, uneven filling of the orbitals or slight distortion can give a site a gradient or an asymmetry that the structure's symmetry forbids. Where it makes a site's atoms differ, the largest is given. An NQR line leaves out the hyperfine field of that order, which would split it.", "The remaining notes are on the crystal's structure and ground state.", "r²SCAN can choose the wrong magnetic order, or give one to a crystal that really has none."], "caution": "Some of these results are doubtful; see the notes after them.", "structure": {"cell": {"a": 13.459, "b": 3.613, "c": 6.381, "beta": 117.82}, "sites": [["Cr", "4i", 0.2546, 0, 0.271], ["V", "2a", 0, 0, 0], ["Se", "4i", 0.1268, 0, 0.4579], ["Se", "4i", 0.367, 0, 0.0338]], "relaxed_in": "r²SCAN", "starting_structure": "a calculated one from the Open Quantum Materials Database"}, "values": {"sites": {"Cr": {"Vzz_1e21_V_per_m2": -0.82, "asymmetry": 0.92, "isotope": "53Cr", "quadrupole_coupling_size_MHz": 2.98, "highest_NQR_line_MHz": 1.69}, "V": {"Vzz_1e21_V_per_m2": -1.21, "asymmetry": 0.75, "Vzz_axis": "at 57° to its shortest bond (to Se)", "isotope": "51V", "quadrupole_coupling_size_MHz": 1.53, "highest_NQR_line_MHz": 0.307}, "Se1": {"Vzz_1e21_V_per_m2": -2.21, "asymmetry": 0.95}, "Se2": {"Vzz_1e21_V_per_m2": -2.42, "asymmetry": 0.2}}}, "ground_state": {"method": "r²SCAN", "program": "dft", "energy_above_hull_meV_per_atom": 0, "magnetic_order": "antiferromagnetic"}, "notes_on_the_results": {"notes": ["By Löwdin's projections, V's d orbitals hold 3.81 electrons, and dxy + dx²−y² − (dxz + dyz)/2 − dz² is −0.04, with z along the axis of Vzz. These counts move charge from anions to cations, so they compare only between sites with like neighbours, and to about 0.03 electron. A positive imbalance makes Vzz more positive, but uneven p orbitals, which aren't counted, often outweigh it.", "Where the asymmetry is near 1, Vzz's sign and axis say little.", "The remaining notes are on the crystal's structure and ground state.", "In its magnetic order, a distortion strains the crystal by up to 0.3% and shifts atoms by up to 0.03 Å, which is averaged out in the structure that is given.", "Without a U, the gap in r²SCAN of a compound with moments on an open d shell can be several times too narrow."]}, "run_times": {"this_property": ["r²SCAN single point with electric field gradients (14 atoms, 180 k-points, spin-polarised): 24 s on 16 vCPUs (AMD EPYC).", "r²SCAN single point (14 atoms, 180 k-points, spin-polarised): 45 s on 16 vCPUs (AMD EPYC).", "Together these used 18 vCPU-minutes."]}}